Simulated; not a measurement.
{"material": "amorphous Si₆₂Y₃₈ oxide", "nominal_atomic_percent": {"O": 64.41, "Si": 22.06, "Y": 13.52}, "how_its_cells_were_made": "The learned potential PET-MAD-S 1.6 cooled 6 melts of about 103 atoms (starting temperature 3700 to 4300 K) at 80 to 94 K/ps, with its pressure corrected to DFT's, to 45% of their starting temperature, and then to 300 K in a few ps. VASP, in r²SCAN+rVV10 without spin, then relaxed each glass's atoms and volume at 0 K. Springs kept the hot anions from pairing. So fast a quench leaves more disorder than a real glass has, and the composition may really crystallise or unmix.", "cells": 6, "density": {"method": "The volume that VASP's r²SCAN+rVV10 gave after the learned potential's quench.", "known_error": "It was 4% from the measured density (root mean square) in 45 oxide glasses and dense films.", "g_per_cm3": 3.53}, "thermal_conductivity": {"method": "Calculated by the harmonic theory of Allen and Feldman, in r²SCAN+rVV10 without spin, by our plane-wave PAW DFT code. That relaxed each cell's atoms again at its volume, to 0.003 eV/Å, and found its force constants by perturbation theory, at 500 eV and Γ. They were interpolated to 4×4×4 wavevectors, with the long-ranged forces of the Born charges. A mode's diffusivity sums its couplings to the others by the heat flux, and we gave that sum's delta function a Gaussian's standard deviation of 1.3 meV, which is four spacings of the lower half of the modes. The modes have Bose–Einstein statistics, and the structure is frozen at every temperature. Anharmonicity, the long free paths of sound waves, any electrons' heat and a film's interfaces are left out.", "known_error": "It usually reads low, and it failed its check on films. For about 55 bulk oxide glasses at room temperature, it gave a median 0.8 of the measured value, and 0.65 to 1.1 for eight in ten. About a quarter of those were measured as diffusivities, which we multiplied by our own heat capacities. For 19 oxide and nitride films the median was 0.8 too, but that range was 0.5 to 1.6, and it predicted the changes between one laboratory's films no better than assuming none. In–Zn and In–Ga–Zn oxides read 0.45 to 0.75, and no oxide of Hf or Zr could be checked. Other temperatures are nearly unchecked, and the cold values can be much lower still, as Si₃N₄'s was at 100 K.", "numerical_tests": "In tests on three to fourteen oxide cells each, other k-points, a higher cutoff or HSE06 moved the value at 300 K by under 2%. Twice the atoms moved Al₂O₃'s by 2%, and SiO₂'s by −1 ± 8%. VASP's force constants, with our own sum, agreed within 3% in two cells.", "cautions": ["Some of these results are doubtful; see the notes after them."], "at_300_k_w_per_m_k": 0.736, "its_standard_error_over_the_cells": 0.02, "by_cell_at_300_k_w_per_m_k": {"1": 0.769, "2": 0.679, "3": 0.743, "4": 0.697, "5": 0.765, "6": 0.763}, "thermal_diffusivity_at_300_k_mm2_per_s": 0.362, "by_temperature_w_per_m_k": {"100 K": 0.403, "150 K": 0.537, "200 K": 0.626, "250 K": 0.689, "300 K": 0.736, "400 K": 0.8, "500 K": 0.84, "600 K": 0.867}, "notes_on_the_results": {"cautions": ["In cell 6, some interpolated modes away from Γ are imaginary, and are left out."]}}, "minimum_thermal_conductivity": {"method": "Cahill and Pohl's formula, for comparison, with the speeds of sound from Voigt's averages of VASP's r²SCAN+rVV10 elastic constants. For those a learned potential proposed how the ions follow a strain.", "known_error": "For about 75 oxides and nitrides, the value at 300 K was a median 1.0 times the measured one, and 0.7 to 1.6 for eight in ten. Such cells' Young's moduli average about a fifth under the measured ones, so the speeds are probably a tenth low.", "longitudinal_and_transverse_speeds_km_per_s": [5.49, 3.02], "at_300_k_w_per_m_k": 1.0, "at_high_temperature_w_per_m_k": 1.1}, "thermodynamics": {"method": "Our harmonic sums over the same r²SCAN+rVV10 modes of our DFT code, at constant volume.", "known_error": "They weren't checked against measurements. They leave out anharmonicity, expansion, the glass transition and the configurational entropy.", "heat_capacity_j_per_g_k": {"100 K": 0.226, "150 K": 0.345, "200 K": 0.44, "250 K": 0.516, "300 K": 0.576, "400 K": 0.665, "500 K": 0.722, "600 K": 0.76}, "vibrational_entropy_at_300_k_j_per_k_and_mole_of_atoms": 16.6, "zero_point_energy_mev_per_atom": 88.9}, "vibrations": {"method": "Our sums over the same harmonic r²SCAN+rVV10 modes and Allen–Feldman diffusivities of our DFT code, with the cells pooled. A participation ratio is 1 where all atoms share a mode's energy equally.", "known_error": "They weren't checked against measurements. In four cells of various glasses, VASP's wavenumbers agreed within about 5 cm⁻¹ (root mean square). So small a cell describes the lowest band poorly, and overstates a localised mode's participation ratio.", "columns": ["per cent of the modes", "their mean diffusivity in mm²/s", "per cent of the conductivity at 300 K", "their mean participation ratio at Γ", "per cent of the infrared intensity at Γ, by the Born charges of every cell"], "by_wavenumber_per_cm": {"0 to 100": [6.9, 0.761, 21.7, 0.28, 0.6], "100 to 200": [15.6, 0.511, 32.0, 0.36, 3.5], "200 to 300": [14.7, 0.334, 18.3, 0.41, 6.4], "300 to 400": [12.7, 0.24, 10.2, 0.39, 7.6], "400 to 500": [12.3, 0.255, 9.0, 0.39, 11.7], "500 to 600": [8.5, 0.214, 4.5, 0.33, 6.7], "600 to 700": [3.8, 0.104, 0.8, 0.22, 2.8], "700 to 800": [3.8, 0.091, 0.5, 0.18, 3.2], "800 to 900": [4.5, 0.077, 0.4, 0.1, 12.2], "900 to 1000": [7.8, 0.165, 1.2, 0.18, 22.0], "1000 to 1100": [6.4, 0.23, 1.1, 0.18, 16.0], "1100 to 1200": [2.7, 0.207, 0.3, 0.07, 6.5], "1200 to 1300": [0.3, 0.18, 0.0, 0.04, 0.8]}}, "dielectric_response": {"method": "Perturbation theory in r²SCAN+rVV10 by our DFT code, on a shifted 2×2×2 mesh, with the ions' part from the harmonic modes at Γ. One soft mode can dominate that part in a cell, so these are medians over every cell.", "known_error": "These weren't themselves checked against measurements. In 356 oxide cells both constants were a median 2% above those of a method in VASP, whose static constant erred by about 25% against measured oxides. That one was 1.6 to 1.8 times too high for five of nine films with much La or Zr, and only 0.4 to 0.6 of the four highest measured constants, those of Nb₂O₅, SrTa₂O₆, LaLuO₃ and a bismuth borate.", "electronic_dielectric_constant": 2.87, "static_dielectric_constant": 9.32, "mean_born_charges_e": {"O": -1.88, "Si": 3.24, "Y": 3.63}}, "run_times": ["r²SCAN+rVV10 relaxation, perturbation theory with a field and Allen–Feldman sums in our DFT code, 6 runs (101 to 104 atoms): 465 to 717 s each on 16 vCPUs (AMD EPYC)."]}